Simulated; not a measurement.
{"formula": "Sn2P2Se6", "space_group": "P2_1/c", "property": "point defect", "of": {"defect": "P vacancy"}, "method": {"name": "r²SCAN+rVV10 supercell at one k-point, searched from several starting structures in PBEsol, corrected for its size, and set against HSE06's band edges", "program": "VASP 6.6.1, with our DFT code for the band edges and the permittivity, and pydefect 0.10.1 for the correction"}, "notes": ["Charges from +3 to −1 were calculated, in a supercell of 60 atoms whose images lie 10.3 Å apart. There, at one mean-value k-point, away from Γ, VASP relaxed 15 defect structures with PBEsol, and then, with r²SCAN+rVV10, the best at each charge that the defect held. A relaxation stops, often at its first step in the second functional, once it is predicted to gain under 4 meV more in the first or 8 meV in the second, and that gain is counted. One that runs out of steps may have up to 50 meV left. The size correction (after Kumagai and Oba) uses a static permittivity of 29 to 60 by axis.", "The remaining notes are on the crystal's structure and ground state.", "The gap in r²SCAN+rVV10 is typically 20 to 30% too narrow, by our tests."], "caution": "Some of these results are doubtful; see the notes after them.", "values": {"host_band_gap_eV": 1.71, "stable_charges": [1, -1], "further_charges_may_be_stable": true, "transition_levels": [{"charges": "+1/-1", "above_valence_band_eV": 0.8, "below_conduction_band_eV": 0.91}], "formation_energy_with_fermi_level_at_valence_band_top_eV": {"+3": 1.2, "+2": 1.08, "+1": 0.8, "-1": 2.4}, "formation_energy_with_fermi_level_in_mid_gap_eV": 1.54, "growth_for_these_energies": {"favours_the_defect": "most", "chemical_potentials_from_elements_at_0_K_eV": {"P": 0.0}, "in_equilibrium_with": ["the phases into which the crystal would decompose, in its place", "elemental P"]}}, "structure": {"cell": {"a": 6.852, "b": 7.673, "c": 11.909, "beta": 124.36}, "sites": [["Sn", "4e", 0.2482, 0.128, 0.2891], ["P", "4e", 0.1224, 0.6062, 0.0673], ["Se", "4e", 0.1048, 0.1881, 0.9412], ["Se", "4e", 0.2912, 0.6985, 0.9646], ["Se", "4e", 0.3783, 0.0065, 0.7669]], "relaxed_in": "r²SCAN+rVV10", "starting_structure": "a measured one from the Crystallography Open Database"}, "ground_state": {"method": "r²SCAN+rVV10", "program": "our DFT code", "energy_above_hull_meV_per_atom": 12, "magnetic_order": "none"}, "notes_on_the_results": {"notes": ["Aligned by the mean electrostatic potential, HSE06's valence-band top lies 0.19 eV below r²SCAN+rVV10's, and its conduction-band bottom 0.17 eV above r²SCAN+rVV10's, whose gap is 1.35 eV with the supercell's settings. These values leave out spin–orbit coupling, which narrows the ground state's gap by 0.03 eV. Unless it is said below, a deep level stays put while those edges move, so its depth changes by that edge's shift.", "The level (+1/−1) takes more than one electron at once, but there the charge 0 lies 0.07 eV higher with its hole self-trapped (and its self-interaction taken out), so near that a negative U isn't shown.", "At a charge of +1, one Se atom nearby moves 1.9 Å, into the empty site, and then has 2 Se at 2.37 to 2.39 Å and 1 P at 2.42 Å, and 6 atoms have between them formed 2 Se–Se bonds of 2.37 to 2.39 Å, 1 P–Se bond of 2.42 Å and 1 Se–Sn bond of 2.86 Å. At a charge of −1, one Se atom nearby moves 1.5 Å towards the site, and then has 1 P at 2.35 Å and 1 Se at 2.35 Å.", "At a charge of +3 it or the atoms near it can rearrange, but the best such structure that was found misses being stable by 0.40 eV where it comes nearest: one Se atom nearby moves 1.9 Å, into the empty site, and then has 1 P at 2.29 Å and 1 Se at 2.38 Å, and 11 atoms have between them formed 1 P–Se bond of 2.29 Å, 2 Se–Se bonds of 2.38 to 2.46 Å and 3 Se–Sn bonds of 2.83 to 3.06 Å.", "These energies put the crystal 12 meV per atom above its competing phases of other formulas, which is within the functional's error, so it is taken as level with them, which narrows the chemical potentials' range or fixes them.", "The following capture's numbers are only for information, and aren't settled, since one of its two states is never stable. At a charge of 0 the defect can capture an electron from the conduction-band bottom, which frees 0.98 eV. The atoms then move, by 4.7 amu^½ Å in mass-weighted distance, and give 0.45 eV to phonons, so the emission peaks at 0.53 eV. Of that relaxation, 0.12 eV is the correction for the cell's size, mostly for the ions' polarisation beyond it. The motion and its forces are only those within the cell. By the forces that set off that motion, the phonons' mean energy is 18 meV, and so the Huang–Rhys factor is 25. That makes the band 0.21 eV wide at half its height in the cold, and 0.37 eV at 300 K. The two states' parabolas cross 0.16 eV up, which is the classical barrier to capture without light. Any error in HSE06's gap passes into these energies. This capture is at the level (0/−1), 0.73 eV above the valence-band top and 0.98 eV below the conduction-band bottom. That isn't among the levels above, since the state at a charge of 0 misses being stable by 0.07 eV where it comes nearest. In that state the hole traps itself. It is shared by two Se, which close from 3.35 to 3.06 Å and hold 39% and 21% of its orbital.", "With the Fermi level at the valence-band top, the formation energy is 1.67 eV at a charge of 0. By these runs that charge is never stable.", "At a charge of +2, where it isn't stable, the last carriers may be the band's own, which only so small a cell holds near the defect. At a charge of +1 it has in effect become Se on P's site beside a vacancy of Se. No barrier to that change was calculated, so a plain vacancy may persist, with other levels. Only the nearest neighbours are listed, so longer bonds may be left out.", "Another form of this crystal is 2 meV per atom lower, so this one may be unstable to a distortion that this supercell can't hold."], "on_the_method": {"known_error": "This sort of defect wasn't checked systematically, but donors' levels deeper than 0.1 eV were 0.4 eV from measured ones on average, and anion vacancies' 0.6 eV; formation energies were 0.5 eV off for Schottky and Frenkel pairs, nearly all in halides, and a like calculation of neutral oxygen vacancies was 0.8 eV off."}}, "run_times": {"this_property": ["Our DFT code, r²SCAN single point (20 atoms, 24 k-points): 20 s on 4 vCPUs (AMD EPYC).", "Our DFT code, r²SCAN single point (20 atoms, 72 k-points): 13 s on 16 vCPUs (AMD EPYC).", "Our DFT code, r²SCAN single point with band energies, 3 runs (20 atoms, 24 k-points): from 14 s (bands at 44 k-points) to 22 s (bands at 71 k-points) on 16 vCPUs (AMD EPYC), summing to 52 s.", "Our DFT code, HSE06 single point with band energies (20 atoms, 36 k-points, bands at 6 k-points): 5.8 min on 32 vCPUs (AMD EPYC).", "Our DFT code, r²SCAN single point with band energies (20 atoms, 36 k-points, bands at 4 k-points): 24 s on 4 vCPUs (AMD EPYC).", "Our DFT code, r²SCAN DFPT Γ-point phonons, permittivity and Born charges with their ground state (20 atoms, 36 k-points, further k-points of its own for the field's response): 3.4 min on 16 vCPUs (AMD EPYC).", "Our DFT code, r²SCAN DFPT Γ-point phonons with their ground state (20 atoms, 120 k-points): 3.2 min on 16 vCPUs (AMD EPYC).", "pydefect, finite-size charge corrections, 36 runs: 2 to 3 s each on 4 vCPUs (AMD EPYC), summing to 84 s.", "Its runs, timed or not, include those on the perfect crystal, and any on an element, but not those behind its hull of competing phases."]}}